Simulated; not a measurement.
{"formula": "Sc2TiAl", "space_group": "P4/mmm", "property": "a calculation that gave no result", "of": {"calculation": "magnetocrystalline anisotropy", "settings": {"functional": "r2SCAN", "self-consistent": false}}, "method": {"name": "magnetocrystalline anisotropy, for the crystal as relaxed in r²SCAN", "program": "dft"}, "notes": ["The remaining notes are on the crystal's structure and ground state.", "r²SCAN can give a metal moments that are too large, or that the real one lacks, and can choose the wrong order."], "caution": "The crystal's structure or ground state is in some doubt; see the notes after the results.", "structure": {"cell": {"a": 4.372, "c": 4.24}, "sites": [["Sc", "2e", 0, 0.5, 0.5], ["Ti", "1a", 0, 0, 0], ["Al", "1c", 0.5, 0.5, 0]], "relaxed_in": "r²SCAN", "starting_structure": "a calculated one from the Alexandria database"}, "ground_state": {"method": "r²SCAN", "program": "dft", "energy_above_hull_meV_per_atom": 59, "magnetic_order": "ferromagnetic", "kind_of_order_is_decided_in_this_method": false}, "notes_on_the_results": {"notes": ["The anisotropy is not settled, since the spins' response to spin–orbit coupling could not be solved.", "The remaining notes are on the crystal's structure and ground state.", "The magnetic order is undecided, since the lowest states are too close to rank with confidence."]}, "run_times": {"this_calculation": ["r²SCAN single point with force-theorem magnetic anisotropy, stopped by an error (4 atoms, 432 k-points, spin-polarised): 5 s on 16 vCPUs (AMD EPYC)."]}}